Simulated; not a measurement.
{"material": "amorphous Ga₀.₈Nb₀.₂O₁.₇ on 4H-SiC", "family": "amorphous insulators on GaN and silicon carbide", "design": {"channel": "4H-SiC", "host": "Ga", "guest": "Nb", "share": 0.2, "nitrogen": 0}, "what": "one cell of amorphous Ga₀.₈Nb₀.₂O₁.₇", "formula": "Ga35Nb9O75", "method": "Quenched from the melt with the learned potential PET-MAD, which also gave the vibrations, and relaxed with its cell in r²SCAN (our DFT code). The gap with vibrations is from one snapshot, so its difference from the gap at rest is noisy. A gap is at Γ. It passes over one filled level for every 20 anions, and up to as many empty ones that are spread over fewer than ten atoms. The optical permittivity is from r²SCAN in VASP.", "check_against_measurements": {"summary": "Barriers for holes were compared with 18 photoemission values from three groups, mostly of simple oxides on GaN. A change of insulator within one group's values was 0.63 eV off, against 1.03 eV for predicting no change, but among the metal oxides alone it was hardly better than predicting no change. Barriers for electrons failed the same check (1.6 eV off, no better than no change), and oxynitrides, the interface's own dipole and the other properties are unchecked.", "properties": {"barrier for holes": {"bar": "missed, with an error in a change of 0.63 eV, where 0.5 was allowed and predicting no change gives 1.03", "least_change_taken_as_resolved": "0.65 eV"}}, "failed": {"barrier for electrons": "an error in a change of 1.63 eV, against a bar of 0.50 and 1.60 for predicting no change"}}, "known_limit": "Against 12 measured cases on GaN and SiC, ten of this method's conduction edges were within about 0.8 eV, as often high as low. MgO's was about 3 eV too low, and that of an oxide of Al and Ti 1.5 eV too high. So a change in the barrier for electrons between insulators was no better than predicting none.", "caveats": ["By our own rule, a cell is partly crystallised if its cations' strongest Bragg peak is over half a perfect crystal's. Glassy ones have 0.15 to 0.4 of it, and some lie between.", "The hybrid's gaps of these glasses can miss those of real films by about 2 eV either way. Silica's is 9.9 eV against a measured 8.9 (Afanas'ev and Stesmans, 2000), and MgO's barriers on GaN are 2.3 eV for holes and 0.1 for electrons, against a measured 1.2 and 2.8 (Supardan and colleagues, 2019)."], "quench_ps": 15.0, "partly_crystallised": false, "density_g_cm3": 4.584, "optical_permittivity_zz": 3.502, "gap_ev": {"r2scan": 3.362, "hse06": 4.525, "dielectric_dependent_pbe0": 5.63, "dielectric_dependent_pbe0_with_vibrations": 5.2}, "cations": {"Ga": {"anions_around": 4.429, "median_bond_angstrom": 1.878}, "Nb": {"anions_around": 5.333, "median_bond_angstrom": 1.924}}, "largest_force_left_ev_angstrom": 0.051, "structure_from_learned_potential": {"lattice_angstrom": [[11.785, 0.0, 0.0], [0.0, 11.785, 0.0], [0.0, 0.0, 11.785]], "sites_fractional": [["O", 0.3122, 0.5547, 0.7995], ["O", 0.0005, 0.4027, 0.2493], ["O", 0.076, 0.8364, 0.4757], ["O", 0.7751, 0.2083, 0.4358], ["Ga", 0.7875, 0.0843, 0.1223], ["Ga", 0.6203, 0.7818, 0.2423], ["Ga", 0.7891, 0.5414, 0.567], ["Ga", 0.8544, 0.8814, 0.6554], ["O", 0.7393, 0.3943, 0.5528], ["O", 0.2425, 0.2616, 0.9126], ["O", 0.6803, 0.8676, 0.6449], ["Ga", 0.2487, 0.0819, 0.5307], ["Nb", 0.8392, 0.4513, 0.9493], ["O", 0.437, 0.5409, 0.5576], ["Ga", 0.862, 0.2906, 0.5411], ["Ga", 0.2458, 0.3036, 0.6314], ["Ga", 0.5333, 0.7748, 0.968], ["O", 0.8769, 0.0016, 0.43], ["O", 0.4397, 0.2058, 0.084], ["Ga", 0.3317, 0.4539, 0.2125], ["O", 0.7997, 0.4137, 0.3323], ["Ga", 0.2366, 0.1218, 0.8322], ["O", 0.8342, 0.9512, 0.0731], ["Ga", 0.7584, 0.8319, 0.0188], ["O", 0.2165, 0.7674, 0.2942], ["O", 0.296, 0.2314, 0.4905], ["Ga", 0.222, 0.6779, 0.7706], ["O", 0.9398, 0.5592, 0.893], ["O", 0.4162, 0.4297, 0.9623], ["O", 0.1128, 0.0844, 0.4627], ["O", 0.5691, 0.3011, 0.9052], ["O", 0.4701, 0.1363, 0.3241], ["O", 0.9524, 0.7592, 0.2737], ["Ga", 0.9713, 0.4771, 0.3825], ["O", 0.2056, 0.4601, 0.5637], ["O", 0.4785, 0.7197, 0.2836], ["O", 0.4253, 0.875, 0.9155], ["O", 0.8556, 0.7949, 0.5211], ["O", 0.8023, 0.0321, 0.6685], ["Ga", 0.5598, 0.4711, 0.8995], ["Ga", 0.3493, 0.5751, 0.966], ["Ga", 0.0154, 0.9794, 0.5029], ["O", 0.0663, 0.1526, 0.8408], ["Nb", 0.6828, 0.1915, 0.8859], ["O", 0.5399, 0.3109, 0.4932], ["O", 0.7948, 0.3154, 0.8762], ["O", 0.4261, 0.3464, 0.2709], ["O", 0.0135, 0.3722, 0.989], ["Ga", 0.2233, 0.5772, 0.4613], ["O", 0.3894, 0.3369, 0.6868], ["Ga", 0.398, 0.2712, 0.9484], ["Ga", 0.4722, 0.0024, 0.8433], ["Nb", 0.4172, 0.8263, 0.6305], ["O", 0.2226, 0.9822, 0.9021], ["O", 0.8211, 0.441, 0.1045], ["O", 0.3053, 0.7082, 0.5049], ["O", 0.6815, 0.864, 0.3653], ["O", 0.9114, 0.5289, 0.6617], ["Ga", 0.9445, 0.6443, 0.7666], ["Ga", 0.0989, 0.3079, 0.8785], ["O", 0.6762, 0.0725, 0.2476], ["Nb", 0.9353, 0.103, 0.7556], ["O", 0.3372, 0.591, 0.1256], ["Ga", 0.9673, 0.7296, 0.4262], ["O", 0.8826, 0.1874, 0.1781], ["O", 0.5194, 0.7621, 0.5001], ["O", 0.3337, 0.5478, 0.3498], ["O", 0.6124, 0.834, 0.0945], ["O", 0.7038, 0.5251, 0.9176], ["Ga", 0.551, 0.3182, 0.6541], ["O", 0.0907, 0.6317, 0.7082], ["O", 0.8495, 0.7642, 0.7611], ["O", 0.4952, 0.6279, 0.9448], ["Ga", 0.0594, 0.4699, 0.6326], ["Ga", 0.4165, 0.2652, 0.403], ["O", 0.2838, 0.8056, 0.7107], ["O", 0.0648, 0.5957, 0.1177], ["Ga", 0.2276, 0.8313, 0.4325], ["O", 0.6343, 0.2003, 0.709], ["O", 0.6912, 0.6521, 0.6067], ["O", 0.5064, 0.7381, 0.7229], ["O", 0.8544, 0.5931, 0.4237], ["O", 0.6255, 0.0439, 0.5108], ["Ga", 0.6888, 0.7878, 0.506], ["Ga", 0.8595, 0.331, 0.2084], ["O", 0.836, 0.1057, 0.8749], ["Nb", 0.5432, 0.1945, 0.1992], ["Ga", 0.6729, 0.3358, 0.4089], ["Ga", 0.4096, 0.4928, 0.7007], ["Ga", 0.337, 0.7234, 0.2128], ["O", 0.2421, 0.7054, 0.9282], ["O", 0.9968, 0.9667, 0.6665], ["O", 0.6393, 0.3064, 0.2529], ["Nb", 0.7307, 0.0438, 0.3987], ["Ga", 0.7432, 0.5587, 0.3053], ["O", 0.9189, 0.2296, 0.6684], ["O", 0.1203, 0.3608, 0.7302], ["Ga", 0.6425, 0.0349, 0.6709], ["O", 0.0702, 0.5969, 0.427], ["O", 0.6704, 0.7901, 0.8913], ["O", 0.8773, 0.7312, 0.0348], ["O", 0.3144, 0.9395, 0.508], ["O", 0.4729, 0.9694, 0.6838], ["Ga", 0.0815, 0.4383, 0.1171], ["Nb", 0.0018, 0.7369, 0.1277], ["O", 0.2213, 0.387, 0.1351], ["O", 0.6073, 0.5449, 0.3924], ["O", 0.6251, 0.0357, 0.8404], ["Nb", 0.2522, 0.8572, 0.9896], ["O", 0.3464, 0.8451, 0.1129], ["O", 0.1092, 0.843, 0.0651], ["Ga", 0.6725, 0.7402, 0.743], ["Nb", 0.4726, 0.6203, 0.4296], ["O", 0.9849, 0.3825, 0.5056], ["O", 0.7172, 0.6664, 0.2084], ["O", 0.6662, 0.1571, 0.0455], ["O", 0.2315, 0.1457, 0.6761], ["O", 0.3975, 0.1335, 0.8587], ["O", 0.5596, 0.4601, 0.7382]]}, "structure_after_r2scan": {"lattice_angstrom": [[11.842, 0.149, -0.032], [0.149, 11.666, -0.302], [-0.032, -0.302, 11.746]], "sites_fractional": [["O", 0.3138, 0.5621, 0.7957], ["O", 0.0134, 0.3949, 0.2479], ["O", 0.0722, 0.831, 0.479], ["O", 0.7727, 0.2047, 0.4381], ["Ga", 0.7884, 0.0749, 0.1197], ["Ga", 0.6186, 0.7751, 0.2426], ["Ga", 0.7932, 0.5475, 0.5506], ["Ga", 0.8534, 0.8812, 0.6567], ["O", 0.7425, 0.4005, 0.551], ["O", 0.2328, 0.2683, 0.9146], ["O", 0.676, 0.8699, 0.6463], ["Ga", 0.2467, 0.0826, 0.5292], ["Nb", 0.8335, 0.4595, 0.9643], ["O", 0.4466, 0.5399, 0.5536], ["Ga", 0.8638, 0.2924, 0.5379], ["Ga", 0.2516, 0.3078, 0.6333], ["Ga", 0.5283, 0.7801, 0.9708], ["O", 0.875, 0.9961, 0.4288], ["O", 0.4397, 0.209, 0.0807], ["Ga", 0.3371, 0.4502, 0.2108], ["O", 0.8122, 0.3964, 0.3359], ["Ga", 0.231, 0.1249, 0.8313], ["O", 0.8364, 0.9367, 0.0705], ["Ga", 0.758, 0.8148, 0.0207], ["O", 0.2153, 0.7672, 0.2922], ["O", 0.2997, 0.2271, 0.4888], ["Ga", 0.2217, 0.6864, 0.7719], ["O", 0.9196, 0.5453, 0.8714], ["O", 0.4094, 0.4321, 0.9577], ["O", 0.1094, 0.0801, 0.464], ["O", 0.5767, 0.3094, 0.919], ["O", 0.4773, 0.1307, 0.3164], ["O", 0.9534, 0.7646, 0.2732], ["Ga", 0.9779, 0.4685, 0.3844], ["O", 0.2088, 0.4603, 0.5642], ["O", 0.4801, 0.7098, 0.2809], ["O", 0.4235, 0.8859, 0.9221], ["O", 0.8521, 0.7907, 0.5207], ["O", 0.7993, 0.0335, 0.6675], ["Ga", 0.5563, 0.4745, 0.9079], ["Ga", 0.3435, 0.5803, 0.9649], ["Ga", 0.0119, 0.9782, 0.5035], ["O", 0.0628, 0.159, 0.8342], ["Nb", 0.6806, 0.192, 0.8916], ["O", 0.5442, 0.3077, 0.4938], ["O", 0.7939, 0.321, 0.8952], ["O", 0.4294, 0.3412, 0.2739], ["O", 0.0107, 0.3818, 0.9935], ["Ga", 0.2271, 0.5736, 0.4629], ["O", 0.3947, 0.3443, 0.6849], ["Ga", 0.3853, 0.276, 0.9532], ["Ga", 0.4686, 0.0056, 0.8423], ["Nb", 0.4101, 0.8248, 0.6277], ["O", 0.2185, 0.9916, 0.9098], ["O", 0.8237, 0.4532, 0.1302], ["O", 0.3021, 0.7076, 0.5091], ["O", 0.6776, 0.8621, 0.3671], ["O", 0.9184, 0.5452, 0.6409], ["Ga", 0.9403, 0.6483, 0.7649], ["Ga", 0.0912, 0.317, 0.8742], ["O", 0.6847, 0.0699, 0.2469], ["Nb", 0.9289, 0.1096, 0.754], ["O", 0.333, 0.5874, 0.1254], ["Ga", 0.965, 0.7238, 0.4231], ["O", 0.8912, 0.1795, 0.1568], ["O", 0.5179, 0.757, 0.4968], ["O", 0.3377, 0.5442, 0.3502], ["O", 0.6134, 0.8314, 0.0984], ["O", 0.6941, 0.5287, 0.9507], ["Ga", 0.5536, 0.3196, 0.6548], ["O", 0.0898, 0.6338, 0.72], ["O", 0.8478, 0.7727, 0.7651], ["O", 0.4879, 0.632, 0.9495], ["Ga", 0.0625, 0.4733, 0.6309], ["Ga", 0.4209, 0.2583, 0.4039], ["O", 0.2806, 0.8123, 0.7139], ["O", 0.0735, 0.5988, 0.1189], ["Ga", 0.2222, 0.8272, 0.435], ["O", 0.6329, 0.2026, 0.7163], ["O", 0.6898, 0.6537, 0.6], ["O", 0.5016, 0.7371, 0.7202], ["O", 0.8596, 0.5889, 0.408], ["O", 0.6216, 0.0472, 0.5117], ["Ga", 0.6853, 0.7879, 0.5042], ["Ga", 0.8762, 0.3222, 0.2048], ["O", 0.8341, 0.1103, 0.8779], ["Nb", 0.5455, 0.195, 0.1944], ["Ga", 0.6738, 0.3408, 0.4078], ["Ga", 0.4184, 0.5029, 0.6988], ["Ga", 0.3383, 0.7244, 0.2124], ["O", 0.2406, 0.7155, 0.9313], ["O", 0.9943, 0.9696, 0.667], ["O", 0.6408, 0.3071, 0.2506], ["Nb", 0.7287, 0.0417, 0.4], ["Ga", 0.7554, 0.5358, 0.2747], ["O", 0.906, 0.2371, 0.6727], ["O", 0.1206, 0.3674, 0.7297], ["Ga", 0.6393, 0.0365, 0.67], ["O", 0.075, 0.5917, 0.4248], ["O", 0.6654, 0.7803, 0.8922], ["O", 0.8823, 0.7159, 0.0329], ["O", 0.3118, 0.9367, 0.5081], ["O", 0.466, 0.969, 0.6822], ["Ga", 0.0901, 0.4392, 0.1203], ["Nb", 0.0054, 0.7411, 0.1283], ["O", 0.2279, 0.3793, 0.1345], ["O", 0.6159, 0.5297, 0.3794], ["O", 0.6205, 0.0364, 0.8382], ["Nb", 0.2503, 0.8689, 0.9981], ["O", 0.35, 0.846, 0.1171], ["O", 0.1093, 0.8509, 0.072], ["Ga", 0.6646, 0.7438, 0.7388], ["Nb", 0.4818, 0.6096, 0.4228], ["O", 0.9909, 0.3744, 0.505], ["O", 0.7182, 0.6609, 0.2065], ["O", 0.663, 0.1481, 0.0479], ["O", 0.2341, 0.1512, 0.6759], ["O", 0.3923, 0.1399, 0.856], ["O", 0.5643, 0.4635, 0.7456]]}, "run_times": ["r²SCAN and HSE06 on the channel's crystal in our DFT code (8 atoms): 8 s on 16 vCPUs (Intel Xeon).", "melt, quench and vibrations of the glass with PET-MAD, 6 runs (119 atoms): 2,538 to 2,994 s each on 4 vCPUs (AMD EPYC).", "r²SCAN relaxation of the glass in our DFT code, 6 runs (119 atoms): 226 to 784 s each on 16 vCPUs (AMD EPYC).", "levels of the glass in our DFT code, once with HSE06 and twice with dielectric-dependent PBE0, 6 runs (119 atoms): 378 to 863 s each on 16 vCPUs (AMD EPYC, Intel Xeon).", "melt and quench of the insulator on the channel with PET-MAD, 10 runs (288 atoms): 868 to 2,903 s each on 16 vCPUs (AMD EPYC, Intel Xeon).", "r²SCAN relaxation of the stack in our DFT code, 10 runs (384 atoms): 240 to 805 s each on 16 vCPUs (AMD EPYC, Intel Xeon)."]}